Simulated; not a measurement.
{"fragment": "Co(CO)4", "formula": "CoC4O4", "covered_by": "Si*, 18 in the cell, or 16.1 a nm²", "face": "CoSi₂(111)", "about": "Part of a network of reactions for the thermal atomic layer deposition of CoSi2 on itself. The slab was cut from the crystal at rev-vdW-DF2's lattice (a = 5.349 Å), and is 10.7 Å thick, with its lowest 50% of atoms held and Si outermost. In rev-vdW-DF2 it had the lowest surface energy of 18 endings of 9 low-index faces that aren't polar, each in its smallest cell, at chemical potentials midway between those of the film's equilibria with its two neighbouring solids. In rev-vdW-DF2's tests of this slab with Cl, CO and an adatom, a finer k-mesh than the energies' moved an energy of adsorption by up to 0.02 eV (1.6%), a wider cell (where the site was the same) by 0.01 eV (1.2%), and more held layers by 0.09 eV (7.5%), where the percentages are of those energies' mean size.", "method": "Plane-wave PAW DFT in our DFT code. rev-vdW-DF2 made the structures and vibrations, from starts that learned potentials proposed, and r²SCAN+rVV10, optB88-vdW and RPBE are single points on those structures. optB88-vdW is close kin to rev-vdW-DF2, so their agreement shows little. RPBE has no dispersion, so it binds large fragments too weakly, to the slab and to each other. A star marks what is adsorbed. Energies are electronic, with no zero-point energy unless they say so. PET-MAD ran with D3 dispersion. The slab is Co36Si72, with its lowest 54 atoms held, in a cell of 1.12 nm² by 32.5 Å, with a dipole correction. Its k-mesh is 2×2 shifted for structures and 3×3 shifted for energies, which are extrapolated from a Gaussian smearing of 0.2 eV. Each energy had a search for lower electronic states. rev-vdW-DF2's also tested for a magnet, and the other methods have spin only where it found one. In a bond or a structure the slab's atoms are marked (s) and the layer's (l), and z is from the slab's highest atom under the layer alone. Atoms count as bonded within 1.22 times the sum of their covalent radii plus 0.1 Å, and hollows of different stacking aren't told apart. Wavenumbers are with the slab held still, so by the reduced mass the stretch of a bond to one of its atoms is too low, by up to about half where that atom is much the lighter. The layer is held still too, so the stretch of a heavy atom's bond to one of its light atoms can be several times too low. The layer serves as the surface. Its atoms stay near their places in the lowest arrangement found in which all touch the slab, and none of the slab's moves by over about 1.8 Å. Each energy is taken against that layer alone. Whatever the equation names is added to the whole layer. Whether such a layer would form, or last at a process's temperature, isn't tested here.", "the_layer_alone_in_rev-vdW-DF2": {"copies_by_their_bonds": {"Si to 1 Si": 9, "Si to 1 Co and 3 Si": 9}, "contacts_of_bonding_length_between_copies": {"Si–Si": 27}}, "known_errors": ["Against 9 binding energies of H, O and small molecules on Ru, Rh and Ir, derived from measurements, the mean absolute error was 0.33 eV (29% of the mean size) in rev-vdW-DF2, 0.49 (43%) in r²SCAN+rVV10, 0.33 (29%) in optB88-vdW and 0.29 (25%) in RPBE. In rev-vdW-DF2, all of them were too strong. RPBE's error is mostly that of NH₃ and two alkanes, which it binds too weakly or not at all. In rev-vdW-DF2, 7 differences between them of over 0.2 eV (0.61 on average) were 25% off, and 100% had the right sign. So rev-vdW-DF2 missed our pass mark (0.2 eV and 25%, with differences under 50% off and 85% right in sign). Trends between faces are barely tested. No measured case had a halogen, a precursor or a large ligand, or was on Mo or a compound.", "In all 26 whole reactions that were checked against tabulated enthalpies (of metal halides, carbonyls and RuO₄), all four methods put the way from the gaseous precursor to the film too far uphill, by a mean 1.6 to 1.9 eV a molecule (47% to 57% of the mean size). Their spread doesn't show this error, and how it's shared among the steps is unknown.", "That check is of clean faces. Among spectators only two values were checked, water's binding among O on Ru and CO's barrier to burning among O on Rh (with 0.44 of a layer, against the measured 0.5), and the mean absolute error was 0.18 eV (20% of the mean size) in rev-vdW-DF2, 0.33 (37%) in r²SCAN+rVV10, 0.18 (21%) in optB88-vdW and 0.27 (30%) in RPBE. These are too few for a pass.", "A lower arrangement may exist. A fragment that is no step's reactant has seldom had such a start.", "Of 161 random states and tops on covered faces, a search twice as long from another seed found one lower by over 0.1 eV for 29 (18%), by 1.12 eV at most, and only a higher one for 25. It found one for 1 of the 2 that had none.", "In 14 random cases with no spin in the narrower cells, VASP's r²SCAN+rVV10 gave the saddles' heights over their two ends within 0.008 eV of this program's on average (1.0% of their mean size), and 0.04 eV at worst."], "search": "The learned potential PET-MAD relaxed 112 starts, and then 96 changes to the lowest. The starts brought the free molecule down onto the layer, and as that could bond its centre to the surface, 72 more were docked. Another learned potential relaxed the lowest again, with more starts. DFT relaxed 5 of the proposed structures.", "reaction": "Co(CO)4(g) → Co(CO)4*", "its_energy_eV": {"covered": {"rev-vdW-DF2": -1.64, "r²SCAN+rVV10": -1.71, "optB88-vdW": -1.69, "RPBE": -0.54, "range": "1.17 eV, 84% of their mean size (0.07 eV without RPBE)", "signs": "agree"}, "clean": {"rev-vdW-DF2": -1.89, "r²SCAN+rVV10": -2.08, "optB88-vdW": -1.81, "RPBE": -0.58}}, "rise_from_the_clean_face_eV": {"rev-vdW-DF2": 0.25, "r²SCAN+rVV10": 0.37, "optB88-vdW": 0.12, "RPBE": 0.04, "range": "0.33 eV, 169% of their mean size (0.25 eV without RPBE)", "signs": "agree"}, "in_rev-vdW-DF2": {"bonded": "Co to 1 Si", "bonded_on_the_clean_face": "Co to 1 Co and 1 Si; C to 1 Co and 1 Si; O to 1 Si", "bonds_to_the_slab_Å": {"Co1–Si(l)": [2.44]}, "own_bonds_Å": {"Co1–C2": 1.79, "C2–O3": 1.15, "Co1–C4": 1.79, "C4–O5": 1.15, "Co1–C6": 1.78, "C6–O7": 1.15, "Co1–C8": 1.79, "C8–O9": 1.15}, "bader_charge_e": -0.18, "bader_charges_e": {"Co1": 0.51, "C2": 0.93, "O3": -1.12, "C4": 0.93, "O5": -1.12, "C6": 1.01, "O7": -1.09, "C8": 0.93, "O9": -1.12}, "work_function_eV": {"the_layer_alone": 5.13, "with_it": 4.83}, "wavenumbers_cm-1": "38 38 54 57 57 85 86 97 105 107 131 319 358 359 421 446 448 473 521 522 555 556 557 1986 1987 2016 2074", "structure_Å": "Co1 0.00 0.00 5.16; C2 1.55 -0.90 5.13; O3 2.53 -1.46 5.33; C4 0.00 1.79 5.13; O5 -0.01 2.93 5.33; C6 0.00 0.00 6.94; O7 0.01 0.00 8.09; C8 -1.55 -0.89 5.13; O9 -2.54 -1.46 5.33; Si(l) 0.00 0.00 2.72"}, "run_times": ["a search for a fragment's layers with the learned potential PET-MAD (134 atoms): 4,875 s on 16 vCPUs (AMD EPYC).", "anneals by molecular dynamics, and relaxations with a learned potential, and not DFT (126 atoms): 145 s on one shared H100.", "relaxations with a learned potential, and not DFT, 2 runs (126 to 135 atoms): 2 to 38 s each on one shared H100.", "rev-vdW-DF2 relaxation of a slab in our DFT code, 7 runs (126 to 135 atoms): 55 to 362 s each on 16 vCPUs (AMD EPYC).", "rev-vdW-DF2 single point on a slab in our DFT code, with a search for lower electronic states, 4 runs (126 to 135 atoms): 41 to 1,807 s each on 16 vCPUs (AMD EPYC, Intel Xeon).", "a search for a fragment's poses with the learned potential PET-MAD (135 atoms): 1,486 s on 16 vCPUs (AMD EPYC).", "r²SCAN+rVV10 single point on a slab in our DFT code, with a search for lower electronic states, 2 runs (126 to 135 atoms): 258 to 1,098 s each on 16 vCPUs (AMD EPYC, Intel Xeon).", "optB88-vdW single point on a slab in our DFT code, with a search for lower electronic states, 2 runs (126 to 135 atoms): 74 to 83 s each on 16 vCPUs (AMD EPYC).", "RPBE single point on a slab in our DFT code, with a search for lower electronic states, 2 runs (126 to 135 atoms): 68 to 75 s each on 16 vCPUs (AMD EPYC).", "rev-vdW-DF2 force constants of an adsorbate by finite differences in our DFT code, 2 runs (135 atoms): 523 to 1,425 s each on 16 vCPUs (AMD EPYC, Intel Xeon)."]}